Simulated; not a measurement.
{"formula": "Ta2WTe6", "space_group": "C2/m", "property": "one free layer's structure and bands, and the energy to peel it off the crystal", "method": {"name": "r²SCAN+rVV10", "program": "dft", "known_error": "In our tests its exfoliation energies lay within the wide scatter of measurements for three crystals and 35% under the one measurement for a fourth, and of gapless layers only graphene has been compared, whose work function it put 0.3 eV too low."}, "notes": ["The layer's values leave out spin–orbit coupling.", "The shortest contact between the crystal's layers is Te–Te.", "The layer was relaxed with about 14 Å of vacuum between its images, keeping its symmetry, and wasn't tested for distortions or unstable vibrations. Its cell is converged to about 0.3% by its stress, with any steps made between relaxations in fixed cells.", "The space group and the ground state are the bulk crystal's, as are the sizes of the errors in the later notes, though their warnings about the method hold for the layer too."], "caution": "Some of these results are doubtful; see the notes after them.", "structure": {"free_layer": {"layer_group_in_its_standard_setting": "c2/m11", "cell": {"a": 3.63, "b": 9.555, "gamma": 100.95}, "columns": ["element", "x", "y", "height_Å"], "atoms": [["Ta", 0.6418, 0.2836, -0.091], ["Ta", 0.3582, 0.7164, 0.091], ["W", 0.0, 0.0, 0.0], ["Te", 0.108, 0.2159, -2.015], ["Te", 0.4509, 0.9017, -1.909], ["Te", 0.7786, 0.5572, -1.491], ["Te", 0.2214, 0.4428, 1.491], ["Te", 0.5491, 0.0983, 1.909], ["Te", 0.892, 0.7841, 2.015]], "relaxed_in": "r²SCAN+rVV10"}, "bulk_crystal": {"cell": {"a": 14.983, "b": 3.655, "c": 9.497, "beta": 113.43}, "sites": [["Ta", "4i", 0.3653, 0, 0.7135], ["W", "2a", 0, 0, 0], ["Te", "4i", 0.004, 0, 0.3029], ["Te", "4i", 0.292, 0, 0.3794], ["Te", "4i", 0.3561, 0, 0.9857]], "relaxed_in": "r²SCAN+rVV10", "starting_structure": "a calculated one, made by putting other elements into a structure from the Materials Project or the Crystallography Open Database and relaxing it with the learned potential PET-OMat"}}, "values": {"exfoliation_energy_meV_per_Å2": 23.2, "exfoliation_energy_meV_per_atom": 89, "layer_band_gap_eV": 0.0, "layer_states_at_fermi_level_per_eV_per_atom": 0.29, "layer_band_overlap_eV": 0.13, "layer_work_function_eV": 4.78, "layer_magnetic_order": "none", "layer_thickness_between_outermost_nuclei_Å": 4.03, "layer_strain_when_freed_percent": {"least": -1.0, "greatest": -0.7}, "layer_spacing_in_the_crystal_Å": 6.89, "shortest_contact_between_layers_Å": 3.77}, "ground_state": {"method": "r²SCAN+rVV10", "program": "dft", "energy_above_hull_meV_per_atom": 31, "magnetic_order": "none"}, "notes_on_the_results": {"notes": ["The layer's bands overlap only slightly, and the method makes gaps too narrow, so the real layer may have one."]}, "run_times": {"this_property": ["r²SCAN+rVV10 single point, 15 runs (9 atoms): from 10 s (90 k-points, cell with vacuum) to 73 s (900 k-points) on 16 vCPUs, summing to 11 min.", "r²SCAN+rVV10 relaxation in a fixed cell, 4 runs (9 atoms, 90 k-points, cell with vacuum): from 22 s (6 steps) to 45 s (5 steps) on 16 vCPUs (Intel Xeon), summing to 2.2 min.", "r²SCAN+rVV10 single point with band energies, 3 runs (9 atoms, 90 k-points, cell with vacuum): from 15 s (bands at 60 k-points) to 24 s (bands at 123 k-points) on 16 vCPUs, summing to 61 s.", "Together these used 3.7 vCPU-hours."]}}